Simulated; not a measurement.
{"reaction": "TiCl(OH)3 → TiCl(OH)2 + OH", "what": "Loss of OH from chlorotrihydroxotitanium as a radical, in the gas", "ligands": {"OH": "hydroxo"}, "about": "Each species is calculated as one uncharged molecule in vacuum, in its lowest form found, whatever its form in a real solid, liquid or vapour. Molecules are chosen to fill series, and some have never been made.", "series": ["Loss of OH from MCl(OH)3 as a radical, in the gas", "Loss of X from TiClX3 as a radical, in the gas", "Loss of OH from Ti(OH)3Z as a radical, in the gas", "Loss of OH from Ti(OH)ₙCl₄₋ₙ as a radical, in the gas"], "method": {"program": "The DFT code, in Gaussian basis sets, with all electrons and scalar relativity (X2C).", "structures": "Shapes, conformers and spins were searched with the learned potential OrbMol-v2. The lowest few of each spin were then relaxed in PBE0-D3(BJ), which also gave the harmonic vibrations. That used x2c-TZVPPall on C and H, and the energies' basis on other atoms.", "energies": "Single points on those structures, each with a search for lower electronic states, in x2c-TZVPPall (quadruple zeta from K on) with added diffuse functions, and with no counterpoise correction. Open shells are unrestricted, and so is a singlet where that lowers it. Each species has the spin that is lowest in ωB97M-V, which is the main method. ωB97M(2) is a double hybrid. Its second-order term can fail badly for a partly filled d shell, above all in the first row.", "CCSD(T)": "On restricted Hartree–Fock orbitals, in x2c-TZVPPall, plus MP2's change on going to x2c-QZVPPall with added diffuse functions. Hf to Hg instead have cc-pwCVTZ-PP and cc-pwCVQZ-PP, with core potentials. The valence is correlated, with any shells just under it, and the rest is frozen. It isn't extrapolated to a complete basis.", "thermal_terms": "An ideal gas at 1 bar, of rigid rotors with PBE0-D3(BJ)'s unscaled harmonic vibrations. The entropy of modes under about 100 cm⁻¹ is damped by Grimme's formula. Only one conformer counts, so entropies and free energies of floppy molecules are rough. All the methods share these terms, and the spin–orbit shift.", "charges_and_bond_orders": "Intrinsic charges and spin populations come from the DFT code's own form of intrinsic atomic orbitals, and bond orders are Wiberg–Mayer indices in similar orbitals.", "spin_orbit_coupling": "Only degenerate radicals' first-order lowering is counted, from their PBE0 orbitals, or for a free atom from the DFT code's built-in PBE atom."}, "check_against_measurements": "This reaction counts as unchecked, as the check had too few cases like it. On 30 measured transition metals' bond enthalpies (nearly all to F, Cl or methyl, and none of them to Zr or Hf), ωB97M-V is off by a mean of 18 kJ/mol (4.8%), and passes the marks that were set beforehand.", "check_of_the_search": "Of 139 random reactions that were searched again, with 2.5 times the effort and other random starts, 0 of 263 species and 2 of 32 saddles came out over 4 kJ/mol lower. The largest fall in a barrier was 41 kJ/mol (13%). The reaction enthalpies moved by a mean of 0.1 kJ/mol (0.04%). That leaves out 1 whose repeat hadn't ended.", "products_less_reactants": {"enthalpy_at_298_K_kJ_per_mol": {"ωB97M-V": 417.8, "PBE0-D3(BJ)": 422.2, "r²SCAN-D4": 451.8, "ωB97M(2)": 434.6, "CCSD(T)": 436.2}, "agreement": "The 5 values agree on its sign. They span 34 kJ/mol, or 8% of ωB97M-V's.", "its_parts_kJ_per_mol": {"ωB97M-V electronic energy": 427.2, "spin–orbit shift": -0.8, "PBE0-D3(BJ) zero-point energy": -13.9, "heating to 298 K": 5.3}, "PBE0-D3(BJ)_entropy_at_298_K_J_per_mol_K": 167, "ωB97M-V_Gibbs_energy_at_1_bar_kJ_per_mol": {"298 K": 368, "500 K": 335, "700 K": 302}, "D3(BJ)_dispersion's_part_of_PBE0's_value_kJ_per_mol": 4.9}, "the_broken_bond_in_PBE0-D3(BJ)": {"ligand": "OH", "distances_Å": {"Ti–O": 1.782}, "bond_order": 1.05, "relaxed_force_constant_N_per_m": 380, "ligand's_intrinsic_charge_e": -0.35, "ligand's_Bader_charge_e": -0.56, "electronic_energy_to_part_the_unrelaxed_fragments_kJ_per_mol": 477, "their_relaxation_afterwards_kJ_per_mol": {"the rest": -45, "the ligand": 0}}, "ceilings_on_the_rate": {"method": "A rough ceiling, as no path was searched: the equilibrium constant, times the rate at which the two products would rejoin if every collision of hard spheres 5 Å across did so, and at most kT/h. A barrier to rejoining, a change of spin or the need to line up makes the real rate lower, perhaps by powers of ten. It's the forward rate alone, in the high-pressure limit, so a small molecule at a reactor's pressure can be far slower, and a surface far faster. The rates aren't checked against measurements, and an error of 10 kJ/mol changes one 8-fold at 300 °C. The methods share their entropies, whose error can be tenfold too, and isn't in the spread.", "200 °C": {"log10_of_the_rate_per_s": {"ωB97M-V": -27.4, "PBE0-D3(BJ)": -27.9, "r²SCAN-D4": -31.2, "ωB97M(2)": -29.3, "CCSD(T)": -29.5}, "spread_across_methods_in_powers_of_ten": 3.8, "in_ωB97M-V": {"set_by": "the products' parting", "ΔH_kJ_per_mol": 417, "log10_of_the_prefactor_of_exp(−ΔH/RT)_per_s": 18.6}}, "300 °C": {"log10_of_the_rate_per_s": {"ωB97M-V": -19.5, "PBE0-D3(BJ)": -19.9, "r²SCAN-D4": -22.6, "ωB97M(2)": -21.0, "CCSD(T)": -21.2}, "spread_across_methods_in_powers_of_ten": 3.1, "in_ωB97M-V": {"set_by": "the products' parting", "ΔH_kJ_per_mol": 417, "log10_of_the_prefactor_of_exp(−ΔH/RT)_per_s": 18.5}}, "400 °C": {"log10_of_the_rate_per_s": {"ωB97M-V": -13.9, "PBE0-D3(BJ)": -14.2, "r²SCAN-D4": -16.5, "ωB97M(2)": -15.2, "CCSD(T)": -15.3}, "spread_across_methods_in_powers_of_ten": 2.6, "in_ωB97M-V": {"set_by": "the products' parting", "ΔH_kJ_per_mol": 416, "log10_of_the_prefactor_of_exp(−ΔH/RT)_per_s": 18.4}}}, "species": [{"species": "TiCl(OH)3", "name": "chlorotrihydroxotitanium", "formula": "H3ClO3Ti", "spin": "singlet", "starts_relaxed": {"by the learned potential": 32, "by DFT, until clearly higher": 4}, "in_PBE0-D3(BJ)": {"bonds_to_the_centre": [{"ligand": "Cl", "count": 1, "distances_Å": {"Ti–Cl": 2.223}, "bond_order": 0.89, "relaxed_force_constant_N_per_m": 226, "ligand's_intrinsic_charge_e": -0.43}, {"ligand": "OH", "count": 3, "distances_Å": {"Ti–O": 1.782}, "bond_order": 1.05, "relaxed_force_constant_N_per_m": 380, "ligand's_intrinsic_charge_e": -0.35}], "angles_degrees": {"Cl–Ti–O": [109], "O–Ti–O": [110]}, "centre's_charge_e": {"intrinsic": 1.49, "Bader": 2.3}, "dipole_moment_D": 3.59, "highest_filled_level_eV": -8.7, "orbital_gap_eV": 6.9, "zero_point_energy_kJ_per_mol": 105.2, "entropy_at_298_K_J_per_mol_K": 370, "strongest_harmonic_infrared_bands_[cm⁻¹,km/mol]": [[282, 134], [445, 426], [757, 135], [797, 447], [3939, 669]], "atoms_Å": "Ti 0.000 0.000 0.000; Cl 0.596 -0.390 2.106; O -1.767 0.210 -0.086; H -2.465 -0.338 -0.445; O 0.806 1.481 -0.577; H 0.478 2.356 -0.779; O 0.487 -1.382 -1.014; H 1.166 -1.482 -1.681"}}, {"species": "TiCl(OH)2", "name": "chlorodihydroxotitanium", "formula": "H2ClO2Ti", "spin": "doublet", "⟨S²⟩_in_ωB97M-V": 0.752, "starts_relaxed": {"by the learned potential": 32, "by DFT, until clearly higher": 5}, "in_PBE0-D3(BJ)": {"bonds_to_the_centre": [{"ligand": "Cl", "count": 1, "distances_Å": {"Ti–Cl": 2.233}, "bond_order": 0.85, "relaxed_force_constant_N_per_m": 216, "ligand's_intrinsic_charge_e": -0.49}, {"ligand": "OH", "count": 2, "distances_Å": {"Ti–O": 1.779}, "bond_order": 1.03, "relaxed_force_constant_N_per_m": 367, "ligand's_intrinsic_charge_e": -0.4}], "angles_degrees": {"Cl–Ti–O": [119, 120], "O–Ti–O": [121]}, "centre's_charge_e": {"intrinsic": 1.3, "Bader": 1.92}, "centre's_intrinsic_spin_population": 1.06, "dipole_moment_D": 3.24, "highest_filled_level_eV": -6.35, "orbital_gap_eV": 4.59, "zero_point_energy_kJ_per_mol": 68.8, "entropy_at_298_K_J_per_mol_K": 354, "strongest_harmonic_infrared_bands_[cm⁻¹,km/mol]": [[350, 202], [755, 156], [804, 275], [3985, 274], [3995, 218]], "atoms_Å": "Ti 0.000 0.000 0.000; Cl -0.146 -2.177 0.475; O 0.940 0.554 -1.405; H 1.488 0.550 -2.184; O -0.839 1.177 1.052; H -1.069 2.075 1.276"}}, {"species": "OH", "name": "hydroxyl radical", "formula": "HO", "smiles": "[OH]", "spin": "doublet", "⟨S²⟩_in_ωB97M-V": 0.753}], "run_times": ["search over shapes, conformers and spins, with the learned potential OrbMol-v2, 3 runs (2 to 8 atoms): 14 to 49 s each on 4 vCPUs (AMD EPYC, Intel Xeon).", "PBE0-D3(BJ) relaxations and vibrations, in the DFT code, 3 runs (2 to 8 atoms): 5 to 682 s each on 4 vCPUs (AMD EPYC).", "single points in four functionals, with PBE0's charges and bond orders, in the DFT code, 3 runs (2 to 8 atoms): 8 to 121 s each on 4 vCPUs (AMD EPYC).", "CCSD(T) in a triple-zeta basis, and MP2 in a quadruple-zeta one, in the DFT code, 2 runs (6 to 8 atoms): 54 to 182 s each on 8 vCPUs (AMD EPYC).", "CCSD(T) in a triple-zeta basis, and MP2 in a quadruple-zeta one, in the DFT code (2 atoms): 3 s on 4 vCPUs (AMD EPYC).", "PBE0-D3(BJ) single points of the two unrelaxed fragments, in the DFT code (6 atoms): 19 s on 4 vCPUs (AMD EPYC)."]}